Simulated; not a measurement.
{"material": "amorphous HfMgO₃ on monolayer WSe₂", "family": "amorphous insulators on monolayer channels", "design": {"channel": "WSe2", "host": "Hf", "guest": "Mg", "share": 0.5, "nitrogen": 0}, "what": "one periodic stack of amorphous HfMgO₃ and monolayer WSe₂, with two interfaces", "formula": "Hf26Mg26W12H8O82Se24", "method": "A stack is periodic, with one perfect trigonal prismatic sheet of 12 formula units between the two faces of a film of the insulator. The film was melted and quenched alone by the learned potential PET-MAD, with every mass set to 25 u, and four hydrogens on each face, which extra anions balance (two H₂O in an oxide). Restraints kept it within 21 Å, the anions apart, and each hydrogen on an anion near its face. That potential, with D3's dispersion, laid the sheet on the film and set the stack's height. Then r²SCAN+rVV10 relaxed its atoms for up to about eight steps at Γ, and r²SCAN at one other k-point lined up the sheet and the film's middle by the potentials at their atoms. The insulator's edges are medians over 6 cells of the glass alone, which PET-MAD quenched and r²SCAN relaxed. They are from PBE0 with 1/ε∞ of exact exchange, in one snapshot of PET-MAD's zero-point and 300 K vibrations. The sheet is cut from the 2H crystal, as r²SCAN+rVV10 relaxes that. Its edges are the free sheet's in HSE06, each moved as spin–orbit coupling moves r²SCAN's. The code is our DFT code, but for the crystal, the spin–orbit shifts and the glass's ε∞, which are VASP's.", "check_against_measurements": {"summary": "This method failed its check, against 20 barriers for holes by photoemission on MoS₂ and WS₂ of one or more layers. A change of insulator was 1.31 eV off (root mean square), where 0.5 was allowed and predicting no change gives 1.28. The values were 1.0 eV off, and the worst, one each of TiO₂ and ZnO, 2.5 eV. Three changes of channel on silica were 0.95 eV off, against 0.57. Six conduction edges by internal photoemission were from 0.4 eV too low to 1.4 eV too high. These figures are from before hydrogen was tethered to the anions in the melt. The channel's gap, which the barrier for electrons subtracts, is unchecked, as are the density, the permittivity and the bonds.", "properties": {}}, "caveats": ["The barriers rest on the dipoles of the film's faces, which the potential and the assumed amount of hydrogen set, and the standard errors leave that out. The potential feels no long-range field, and nothing keeps a film unpolarised. So a stack's barriers are for the film's middle, between faces whose own can differ by 2 eV. An insulator that is grown on a sheet may meet it quite differently, and its screening of the sheet's gap isn't included.", "A stack has a gap if r²SCAN gives it over 0.3 eV at its one k-point. The others are averaged in, and the mean is unsound if they are the majority.", "By our own rule, a cell is partly crystallised if its cations' strongest Bragg peak is over half a perfect crystal's. Glassy ones have 0.15 to 0.4 of it, and some lie between.", "The hybrid's gaps of these glasses can miss those of real films by about 2 eV either way. Silica's is 9.9 eV against a measured 8.9 (Afanas'ev and Stesmans, 2000).", "The quick quench leaves defects in some films, such as molecules of water, or silicon with under four anions."], "this_stack": {"electron_barrier_ev": 2.003, "hole_barrier_ev": 2.398, "r2scan_gap_at_one_k_point_ev": 2.281}, "mean_of_all_stacks": {"electron_barrier_ev": 2.157, "hole_barrier_ev": 2.246, "percent_with_a_gap": 100.0}, "partly_crystallised": false, "strongest_bragg_peak_of_the_cations": 0.273, "closest_pair_across_without_hydrogen": {"atoms": "Se–O", "angstrom": 3.05}, "hydrogens_on_no_anion": 0, "oxygens_with_two_or_more_hydrogens": 0, "quench_ps": 13.8, "structure_from_learned_potential": {"lattice_angstrom": [[11.424, 0.0, 0.0], [-5.712, 9.894, 0.0], [0.0, 0.0, 26.111]], "sites_fractional": [["W", 0.1807, 0.6865, 0.044], ["Se", 0.8492, 0.3552, 0.98], ["Se", 0.8479, 0.3538, 0.1076], ["W", 0.3474, 0.0213, 0.0432], ["Se", 0.0147, 0.687, 0.9805], ["Se", 0.0148, 0.6877, 0.1077], ["W", 0.1807, 0.1872, 0.0436], ["Se", 0.8475, 0.8534, 0.9801], ["Se", 0.8478, 0.8547, 0.1074], ["W", 0.3468, 0.5195, 0.0441], ["Se", 0.0146, 0.1874, 0.9797], ["Se", 0.0138, 0.1867, 0.1073], ["W", 0.5147, 0.8542, 0.0431], ["Se", 0.1813, 0.5204, 0.9804], ["Se", 0.1805, 0.5205, 0.1079], ["W", 0.5139, 0.3549, 0.0443], ["Se", 0.1804, 0.0205, 0.9796], ["Se", 0.1814, 0.0207, 0.1073], ["W", 0.6813, 0.6879, 0.044], ["Se", 0.3478, 0.354, 0.9801], ["Se", 0.3466, 0.3531, 0.1079], ["W", 0.8477, 0.0207, 0.0433], ["Se", 0.5133, 0.6858, 0.9805], ["Se", 0.5139, 0.688, 0.1073], ["W", 0.6822, 0.1881, 0.0435], ["Se", 0.3465, 0.8525, 0.9801], ["Se", 0.3486, 0.8553, 0.106], ["W", 0.848, 0.5207, 0.0441], ["Se", 0.5161, 0.1907, 0.9809], ["Se", 0.5143, 0.187, 0.1072], ["W", 0.0142, 0.8542, 0.0437], ["Se", 0.6811, 0.5213, 0.9806], ["Se", 0.6812, 0.5213, 0.1077], ["W", 0.0146, 0.3538, 0.0438], ["Se", 0.681, 0.021, 0.9792], ["Se", 0.6807, 0.0204, 0.1069], ["O", 0.5409, 0.203, 0.7823], ["Hf", 0.6706, 0.5991, 0.3878], ["Mg", 0.9202, 0.5691, 0.3073], ["O", 0.25, 0.5928, 0.3073], ["O", 0.4468, 0.8358, 0.3122], ["Mg", 0.6122, 0.1066, 0.4264], ["Mg", 0.4083, 0.0177, 0.6179], ["Mg", 0.1109, 0.7241, 0.6278], ["O", 0.8367, 0.1269, 0.6017], ["O", 0.0625, 0.6028, 0.7983], ["O", 0.9114, 0.9242, 0.483], ["Mg", 0.6729, 0.4054, 0.7878], ["O", 0.8095, 0.2641, 0.4141], ["O", 0.101, 0.053, 0.6755], ["O", 0.0728, 0.1239, 0.7665], ["Hf", 0.2439, 0.7725, 0.289], ["O", 0.66, 0.1306, 0.7077], ["O", 0.9549, 0.7814, 0.7566], ["Mg", 0.3013, 0.4629, 0.6469], ["O", 0.3714, 0.384, 0.4803], ["O", 0.0134, 0.5475, 0.5845], ["O", 0.6493, 0.0324, 0.8095], ["O", 0.473, 0.9871, 0.494], ["Hf", 0.4589, 0.3083, 0.6105], ["O", 0.7572, 0.8123, 0.3719], ["O", 0.8632, 0.6294, 0.4216], ["O", 0.9514, 0.3033, 0.7716], ["O", 0.8708, 0.2418, 0.5194], ["Hf", 0.7933, 0.522, 0.5821], ["O", 0.7896, 0.6219, 0.3249], ["O", 0.0159, 0.4992, 0.4395], ["Hf", 0.0794, 0.5925, 0.5111], ["Mg", 0.6181, 0.843, 0.8196], ["Hf", 0.3361, 0.7155, 0.6989], ["Mg", 0.4284, 0.6727, 0.345], ["O", 0.056, 0.9122, 0.3906], ["O", 0.6362, 0.5534, 0.7788], ["Hf", 0.0121, 0.4774, 0.7338], ["Mg", 0.6058, 0.7349, 0.6717], ["O", 0.4383, 0.0368, 0.879], ["O", 0.0716, 0.1911, 0.4967], ["O", 0.9179, 0.3656, 0.6665], ["O", 0.2448, 0.1827, 0.3882], ["Mg", 0.4503, 0.7738, 0.5781], ["Mg", 0.8758, 0.7335, 0.4855], ["O", 0.2717, 0.7448, 0.5206], ["Mg", 0.7926, 0.726, 0.8172], ["O", 0.6184, 0.7444, 0.596], ["O", 0.2148, 0.9095, 0.5868], ["O", 0.3066, 0.6513, 0.6277], ["Hf", 0.2698, 0.932, 0.5099], ["O", 0.541, 0.8532, 0.6977], ["O", 0.746, 0.3078, 0.5936], ["Hf", 0.6073, 0.1587, 0.8438], ["O", 0.3111, 0.3374, 0.7795], ["O", 0.48, 0.5424, 0.3684], ["Hf", 0.246, 0.1722, 0.7287], ["O", 0.2117, 0.5205, 0.7392], ["Hf", 0.8922, 0.06, 0.5354], ["O", 0.0458, 0.6817, 0.2541], ["O", 0.1676, 0.4533, 0.8486], ["O", 0.6154, 0.4224, 0.4254], ["Hf", 0.5747, 0.6144, 0.5358], ["O", 0.4679, 0.1574, 0.5613], ["O", 0.8048, 0.4549, 0.7307], ["O", 0.8598, 0.505, 0.5107], ["O", 0.0681, 0.7666, 0.4931], ["Mg", 0.3309, 0.3822, 0.4046], ["O", 0.332, 0.8217, 0.7705], ["Hf", 0.9582, 0.344, 0.5904], ["O", 0.1189, 0.6701, 0.6979], ["O", 0.848, 0.0464, 0.6973], ["Mg", 0.1352, 0.7917, 0.7588], ["Mg", 0.9106, 0.8119, 0.3422], ["Mg", 0.1436, 0.0287, 0.6041], ["O", 0.268, 0.2069, 0.5749], ["Mg", 0.8311, 0.7955, 0.6109], ["O", 0.5892, 0.4338, 0.5488], ["Hf", 0.64, 0.1271, 0.5416], ["Hf", 0.1321, 0.5235, 0.3673], ["Hf", 0.9785, 0.2886, 0.4494], ["O", 0.0905, 0.6759, 0.3503], ["O", 0.4711, 0.7047, 0.509], ["O", 0.914, 0.6774, 0.6308], ["Hf", 0.7091, 0.3081, 0.6737], ["O", 0.4931, 0.1873, 0.6627], ["Hf", 0.3042, 0.0347, 0.3811], ["O", 0.3087, 0.6479, 0.4076], ["Mg", 0.9881, 0.13, 0.646], ["O", 0.6737, 0.6949, 0.4614], ["O", 0.7495, 0.3525, 0.8473], ["Mg", 0.6818, 0.0109, 0.6557], ["O", 0.1186, 0.4339, 0.5211], ["O", 0.1125, 0.3169, 0.6131], ["Mg", 0.5002, 0.3033, 0.4886], ["O", 0.4447, 0.6684, 0.8073], ["O", 0.5797, 0.9096, 0.4148], ["O", 0.346, 0.9001, 0.676], ["O", 0.939, 0.4157, 0.3301], ["O", 0.4932, 0.1319, 0.3843], ["O", 0.4437, 0.5862, 0.6975], ["O", 0.5495, 0.9767, 0.596], ["O", 0.2803, 0.0254, 0.75], ["Mg", 0.0702, 0.751, 0.4146], ["Mg", 0.121, 0.3103, 0.7942], ["Hf", 0.2426, 0.3464, 0.5372], ["O", 0.2315, 0.0622, 0.4754], ["O", 0.7882, 0.7818, 0.6839], ["Hf", 0.4468, 0.0097, 0.7363], ["Mg", 0.7988, 0.1213, 0.7557], ["Hf", 0.9235, 0.9376, 0.7335], ["O", 0.267, 0.9455, 0.3147], ["O", 0.2967, 0.8001, 0.2156], ["O", 0.8694, 0.6439, 0.8631], ["O", 0.7898, 0.8891, 0.7867], ["Hf", 0.4521, 0.5274, 0.7677], ["O", 0.4025, 0.4757, 0.5824], ["Mg", 0.928, 0.5142, 0.8507], ["Hf", 0.7875, 0.4221, 0.4428], ["Hf", 0.4101, 0.7951, 0.4575], ["O", 0.7105, 0.9876, 0.5052], ["Hf", 0.0835, 0.0701, 0.4345], ["O", 0.6431, 0.2493, 0.4827], ["O", 0.912, 0.0931, 0.4185], ["O", 0.3436, 0.3136, 0.6721], ["O", 0.9573, 0.9817, 0.5896], ["O", 0.6597, 0.4508, 0.6452], ["O", 0.6831, 0.7592, 0.8698], ["Mg", 0.8339, 0.6397, 0.7027], ["O", 0.14, 0.3638, 0.4021], ["Mg", 0.253, 0.63, 0.8092], ["Hf", 0.7437, 0.8976, 0.4362], ["O", 0.7794, 0.6787, 0.5502], ["O", 0.276, 0.8731, 0.4288], ["H", 0.3917, 0.84, 0.2091], ["H", 0.5026, 0.9267, 0.3242], ["H", 0.0453, 0.6836, 0.2174], ["H", 0.8729, 0.329, 0.3441], ["H", 0.2071, 0.4486, 0.8804], ["H", 0.3682, 0.0363, 0.8992], ["H", 0.8215, 0.6313, 0.8949], ["H", 0.6217, 0.6931, 0.8935]]}, "structure_after_r2scan": {"lattice_angstrom": [[11.424, 0.0, 0.0], [-5.712, 9.894, 0.0], [0.0, 0.0, 26.111]], "sites_fractional": [["W", 0.2577, 0.7734, 0.0408], ["Se", 0.9251, 0.4409, 0.9759], ["Se", 0.9251, 0.4408, 0.1038], ["W", 0.4244, 0.1069, 0.0405], ["Se", 0.0921, 0.7743, 0.9762], ["Se", 0.091, 0.7735, 0.1045], ["W", 0.2581, 0.2736, 0.0404], ["Se", 0.924, 0.9398, 0.9761], ["Se", 0.9243, 0.9406, 0.1043], ["W", 0.4242, 0.6073, 0.0408], ["Se", 0.0916, 0.2732, 0.9763], ["Se", 0.0911, 0.2738, 0.104], ["W", 0.591, 0.9404, 0.0412], ["Se", 0.2589, 0.6082, 0.9763], ["Se", 0.2572, 0.6068, 0.1048], ["W", 0.5913, 0.4402, 0.0403], ["Se", 0.2577, 0.1067, 0.9767], ["Se", 0.2574, 0.1066, 0.1045], ["W", 0.7576, 0.7739, 0.0403], ["Se", 0.4247, 0.441, 0.9764], ["Se", 0.4247, 0.4403, 0.1044], ["W", 0.9242, 0.1068, 0.0401], ["Se", 0.5904, 0.7747, 0.9772], ["Se", 0.5912, 0.7735, 0.1049], ["W", 0.7579, 0.274, 0.0399], ["Se", 0.425, 0.9398, 0.9771], ["Se", 0.424, 0.9403, 0.1048], ["W", 0.925, 0.6076, 0.04], ["Se", 0.5903, 0.2729, 0.9764], ["Se", 0.5917, 0.2739, 0.1042], ["W", 0.0907, 0.94, 0.0404], ["Se", 0.7576, 0.6074, 0.9764], ["Se", 0.7582, 0.607, 0.1041], ["W", 0.092, 0.4408, 0.04], ["Se", 0.7564, 0.106, 0.9762], ["Se", 0.7587, 0.1082, 0.1043], ["O", 0.5474, 0.2119, 0.7815], ["Hf", 0.6507, 0.577, 0.3899], ["Mg", 0.8991, 0.5435, 0.3083], ["O", 0.2292, 0.5712, 0.3077], ["O", 0.4261, 0.8145, 0.3121], ["Mg", 0.5958, 0.0863, 0.4275], ["Mg", 0.3896, 0.9962, 0.621], ["Mg", 0.0876, 0.7019, 0.6293], ["O", 0.8174, 0.1045, 0.6029], ["O", 0.0459, 0.5755, 0.7978], ["O", 0.893, 0.9022, 0.4852], ["Mg", 0.6892, 0.4139, 0.7958], ["O", 0.793, 0.2451, 0.4156], ["O", 0.0872, 0.0322, 0.6782], ["O", 0.0593, 0.1072, 0.7677], ["Hf", 0.223, 0.7518, 0.2893], ["O", 0.6409, 0.1087, 0.7089], ["O", 0.9351, 0.7639, 0.7592], ["Mg", 0.278, 0.4402, 0.6486], ["O", 0.3549, 0.3666, 0.4831], ["O", 0.9924, 0.5256, 0.5867], ["O", 0.5919, 0.9949, 0.8057], ["O", 0.4564, 0.9651, 0.4953], ["Hf", 0.4393, 0.2875, 0.6122], ["O", 0.7439, 0.7919, 0.3742], ["O", 0.8459, 0.6092, 0.4236], ["O", 0.9251, 0.2884, 0.7789], ["O", 0.8516, 0.2195, 0.5209], ["Hf", 0.773, 0.4993, 0.5843], ["O", 0.7688, 0.596, 0.3273], ["O", 0.9997, 0.482, 0.4412], ["Hf", 0.0615, 0.5725, 0.5134], ["Mg", 0.5906, 0.8135, 0.8147], ["Hf", 0.3192, 0.6934, 0.6997], ["Mg", 0.4084, 0.6515, 0.345], ["O", 0.0406, 0.8909, 0.3939], ["O", 0.6286, 0.5421, 0.768], ["Hf", 0.9926, 0.4576, 0.7315], ["Mg", 0.5876, 0.7182, 0.6715], ["O", 0.4093, 0.0836, 0.881], ["O", 0.0548, 0.1707, 0.4992], ["O", 0.8941, 0.337, 0.6681], ["O", 0.2267, 0.1621, 0.391], ["Mg", 0.4297, 0.7528, 0.5775], ["Mg", 0.8583, 0.7129, 0.4877], ["O", 0.2552, 0.7245, 0.5223], ["Mg", 0.7764, 0.7039, 0.8148], ["O", 0.5982, 0.7235, 0.5963], ["O", 0.196, 0.8864, 0.5897], ["O", 0.2873, 0.6334, 0.6281], ["Hf", 0.2562, 0.914, 0.5129], ["O", 0.5258, 0.835, 0.7022], ["O", 0.7235, 0.2843, 0.5964], ["Hf", 0.58, 0.1421, 0.843], ["O", 0.2959, 0.3143, 0.7827], ["O", 0.4612, 0.5222, 0.3696], ["Hf", 0.2341, 0.1512, 0.7312], ["O", 0.1865, 0.4827, 0.7378], ["Hf", 0.8739, 0.038, 0.5366], ["O", 0.0236, 0.6555, 0.255], ["O", 0.1266, 0.4249, 0.8512], ["O", 0.5966, 0.4018, 0.4283], ["Hf", 0.554, 0.5911, 0.5368], ["O", 0.4427, 0.13, 0.5619], ["O", 0.7941, 0.4387, 0.7317], ["O", 0.8412, 0.4822, 0.5129], ["O", 0.05, 0.7457, 0.4963], ["Mg", 0.3122, 0.3627, 0.4068], ["O", 0.3088, 0.7898, 0.7725], ["Hf", 0.936, 0.3214, 0.5919], ["O", 0.1026, 0.6483, 0.6987], ["O", 0.835, 0.0345, 0.6995], ["Mg", 0.1107, 0.761, 0.7617], ["Mg", 0.8955, 0.7848, 0.3459], ["Mg", 0.1253, 0.0067, 0.6061], ["O", 0.2476, 0.1869, 0.5785], ["Mg", 0.8131, 0.7742, 0.6121], ["O", 0.5688, 0.4095, 0.5508], ["Hf", 0.6212, 0.1043, 0.5433], ["Hf", 0.1136, 0.5032, 0.3682], ["Hf", 0.9614, 0.2689, 0.4514], ["O", 0.0711, 0.6557, 0.3514], ["O", 0.4513, 0.681, 0.509], ["O", 0.891, 0.6536, 0.634], ["Hf", 0.6859, 0.2871, 0.6776], ["O", 0.4723, 0.1677, 0.6636], ["Hf", 0.2841, 0.012, 0.3835], ["O", 0.2904, 0.6281, 0.4077], ["Mg", 0.9721, 0.1105, 0.647], ["O", 0.655, 0.673, 0.4628], ["O", 0.7459, 0.305, 0.8584], ["Mg", 0.6665, 0.9932, 0.6571], ["O", 0.0991, 0.4126, 0.5228], ["O", 0.0926, 0.2969, 0.6147], ["Mg", 0.4809, 0.2796, 0.4902], ["O", 0.4223, 0.6311, 0.804], ["O", 0.5622, 0.8878, 0.4161], ["O", 0.3334, 0.8803, 0.6796], ["O", 0.9202, 0.3922, 0.3315], ["O", 0.4729, 0.1092, 0.387], ["O", 0.4236, 0.57, 0.6958], ["O", 0.5305, 0.9551, 0.5981], ["O", 0.2786, 0.0136, 0.7557], ["Mg", 0.0532, 0.7281, 0.4176], ["Mg", 0.1058, 0.2946, 0.7903], ["Hf", 0.2237, 0.3269, 0.5394], ["O", 0.2145, 0.0412, 0.4777], ["O", 0.7707, 0.7689, 0.6849], ["Hf", 0.4359, 0.9828, 0.7402], ["Mg", 0.7749, 0.0971, 0.759], ["Hf", 0.9075, 0.9228, 0.735], ["O", 0.247, 0.9229, 0.3169], ["O", 0.269, 0.7864, 0.2147], ["O", 0.8086, 0.5624, 0.8451], ["O", 0.7746, 0.8842, 0.7886], ["Hf", 0.437, 0.4974, 0.7623], ["O", 0.3834, 0.4542, 0.5849], ["Mg", 0.9374, 0.4237, 0.8441], ["Hf", 0.7695, 0.4021, 0.4448], ["Hf", 0.3913, 0.7739, 0.458], ["O", 0.6911, 0.9646, 0.5074], ["Hf", 0.0664, 0.0491, 0.4371], ["O", 0.626, 0.2275, 0.4846], ["O", 0.8935, 0.0725, 0.4223], ["O", 0.3304, 0.2998, 0.6769], ["O", 0.9398, 0.9616, 0.5916], ["O", 0.6397, 0.4314, 0.6478], ["O", 0.6573, 0.7261, 0.8651], ["Mg", 0.7969, 0.6139, 0.7057], ["O", 0.1217, 0.3441, 0.4036], ["Mg", 0.2352, 0.6039, 0.8082], ["Hf", 0.7254, 0.8756, 0.4379], ["O", 0.7587, 0.6549, 0.5519], ["O", 0.2575, 0.8508, 0.4315], ["H", 0.3624, 0.8439, 0.206], ["H", 0.4817, 0.9052, 0.3245], ["H", 0.0268, 0.6621, 0.2184], ["H", 0.8554, 0.3079, 0.3476], ["H", 0.1658, 0.4135, 0.8822], ["H", 0.3302, 0.0796, 0.8665], ["H", 0.7757, 0.537, 0.8796], ["H", 0.5894, 0.6496, 0.8836]]}, "definitions": "The barrier for holes is the channel's valence edge less the insulator's, and that for electrons is the insulator's conduction edge less the channel's. By our own rule, the glass's valence edge passes over one filled level for every 20 anions, which in oxides usually puts it 0.2 to 0.7 eV under the highest, and with nitrogen can put it further. Its conduction edge passes over up to as many empty levels that are spread over fewer than ten atoms.", "run_times": ["r²SCAN and HSE06 on the channel in our DFT code, 2 runs (3 to 12 atoms): 24 to 45 s each on 16 vCPUs (AMD EPYC, Intel Xeon).", "melt, quench and vibrations of the glass with PET-MAD, 6 runs (110 atoms): 1,648 to 2,528 s each on 4 vCPUs (AMD EPYC).", "r²SCAN relaxation of the glass in our DFT code, 6 runs (110 atoms): 123 to 495 s each on 16 vCPUs (AMD EPYC, Intel Xeon).", "levels of the glass in our DFT code, once with HSE06 and twice with dielectric-dependent PBE0, 6 runs (110 atoms): 381 to 506 s each on 16 vCPUs (AMD EPYC).", "melt and quench of the film with PET-MAD, 16 runs (142 atoms): 811 to 3,202 s each on 4 vCPUs (AMD EPYC, Intel Xeon).", "relaxation of the sheet on the film with PET-MAD and D3, 16 runs (178 atoms): 383 to 1,352 s each on 4 vCPUs (AMD EPYC).", "r²SCAN+rVV10 relaxation of the stack in our DFT code, 16 runs (178 atoms): 99 to 812 s each on 16 vCPUs (AMD EPYC, Intel Xeon)."]}